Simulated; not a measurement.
{"formula": "SnTe", "space_group": "R3m", "property": "lattice thermal conductivity", "of": {"temperature_K": 300}, "method": {"name": "the phonons' Boltzmann equation with three-phonon, four-phonon and isotope scattering, and wave-like tunnelling between branches, on forces from r²SCAN+rVV10", "program": "The DFT code, phono3py 4.13 and FourPhonon 1.3, with our own scripts for the force constants", "known_error": "In our test of r²SCAN near 300 K on 44 crystals that are bonded in three dimensions, it lay typically 13% above single crystals' measured values and 50% above polycrystals', and one in ten was off by a factor of 2."}, "notes": ["The conductivity is a mean over directions, for the perfect lattice as it is at 0 K, whether or not that survives to this temperature.", "The strongest bonds set the cubic forces' share, which says little of a loosely held atom.", "The carriers' medians are weighted by the heat that each mode carries, and that of the free path needn't be the product of the other two. These medians follow whichever modes still carry the heat, so more scattering can raise them.", "Branches are counted from the lowest at each wavevector.", "The phonons' mesh has 9,747 wavevectors, and a listed mode's share of the heat is that of all its equivalent wavevectors together. The modes nearest Γ also stand for the longer waves that the mesh misses, so their shares, and those of the lowest frequencies, depend on the mesh. The four-phonon rates are sampled at random, so the lifetime and share of a mode that is scattered mostly that way can be far off.", "Tunnelling between branches is in the conductivity, and is left out of the shares of the heat and of the medians.", "Wavevectors q are in the reciprocal axes of the conventional cell.", "The values leave out spin–orbit coupling.", "The remaining notes are on the crystal's structure and ground state.", "The ground state's two gaps alone don't show whether spin–orbit coupling has inverted the bands.", "With spin–orbit coupling a gap in r²SCAN+rVV10 is usually too narrow, unless the bands are inverted, so it needn't be nearer the real one than the gap without."], "caution": "Some of these results are doubtful; see the notes after them.", "structure": {"cell": {"a": 4.469, "c": 11.078}, "sites": [["Sn", "3a", 0, 0, 0], ["Te", "3a", 0, 0, 0.4852]], "relaxed_in": "r²SCAN+rVV10", "starting_structure": "a calculated one from the Open Quantum Materials Database"}, "values": {"conductivity_W_per_m_K": 2.5, "conductivity_by_axis_W_per_m_K": {"a": 2.6, "b": 2.6, "c": 2.4}, "isotopically_pure_conductivity_W_per_m_K": 2.6, "conductivity_in_100_nm_grains_W_per_m_K": 2.3, "conductivity_by_axis_within_one_100_nm_grain_W_per_m_K": {"a": 2.3, "b": 2.3, "c": 2.2}, "frequency_below_which_heat_is_carried_in_100_nm_grains_cm-1": {"50%": 58, "90%": 100}, "percent_of_heat_by_the_lowest_three_branches_in_100_nm_grains": 72, "lattice_thermal_diffusivity_mm2_per_s": 2.0, "isochoric_heat_capacity_MJ_per_m3_K": 1.28, "heat_carriers": {"median_free_path_nm": 6.5, "median_speed_km_per_s": 1.7, "median_lifetime_ps": 3.6, "percent_of_heat_capacity_that_carries_half_the_heat": 13}, "frequency_below_which_heat_is_carried_cm-1": {"50%": 55, "90%": 98}, "percent_of_heat_by_frequency_cm-1": {"0 to 20": 10, "20 to 40": 17, "40 to 60": 30, "60 to 80": 18, "80 to 100": 16, "100 to 120": 7, "over 120": 2}, "percent_of_heat_by_branch": {"1": 28, "2": 24, "3": 22, "4": 9, "5": 8, "6": 9}, "modes_that_carry_the_most_heat": [{"branch": 2, "at": "q = (1/19, 0, 0)", "equivalent_wavevectors": 6, "frequency_cm-1": 10, "speed_km_per_s": 2.6, "lifetime_ps": 46, "percent_of_heat": 1.2}, {"branch": 3, "at": "q = (1/19, 0, 0)", "equivalent_wavevectors": 6, "frequency_cm-1": 16, "speed_km_per_s": 4.0, "lifetime_ps": 15, "percent_of_heat": 0.8}, {"branch": 3, "at": "q = (0, 0, 1/9)", "equivalent_wavevectors": 2, "frequency_cm-1": 9, "speed_km_per_s": 2.8, "lifetime_ps": 120, "percent_of_heat": 0.8}, {"branch": 1, "at": "q = (1/19, 0, 1/9)", "equivalent_wavevectors": 6, "frequency_cm-1": 11, "speed_km_per_s": 3.0, "lifetime_ps": 26, "percent_of_heat": 0.7}, {"branch": 1, "at": "q = (1/19, 0, 0)", "equivalent_wavevectors": 6, "frequency_cm-1": 9, "speed_km_per_s": 2.3, "lifetime_ps": 32, "percent_of_heat": 0.6}, {"branch": 3, "at": "q = (1/19, 0, 1/9)", "equivalent_wavevectors": 6, "frequency_cm-1": 18, "speed_km_per_s": 3.3, "lifetime_ps": 16, "percent_of_heat": 0.5}, {"branch": 2, "at": "q = (0, 1/19, 1/9)", "equivalent_wavevectors": 6, "frequency_cm-1": 8, "speed_km_per_s": 1.4, "lifetime_ps": 75, "percent_of_heat": 0.4}, {"branch": 1, "at": "q = (1/19, 1/19, 1/9)", "equivalent_wavevectors": 12, "frequency_cm-1": 14, "speed_km_per_s": 2.2, "lifetime_ps": 18, "percent_of_heat": 0.4}], "heat_capacity_weighted_anharmonic_linewidth_percent_of_frequency": 3.3, "that_linewidth_without_four_phonon_scattering_percent": 2.1, "cubic_forces_at_classical_thermal_displacements_percent_of_harmonic": 27, "four_phonon_percent_of_heat_carrying_phonons_scattering": 26, "tunnelling_percent_of_conductivity": 3}, "measured": ["The measured thermal conductivity of the lattice is 3.78 W/(m K), after subtracting an estimated electronic part of 5.34 W/(m K), at 323 K, by laser flash, on a polycrystal, for the crystal whose published structure has space group Fm-3m (Aminzare et al., Sustainable Energy & Fuels, 2018).", "Defects scatter too, so a real sample's value tends to lie below a perfect crystal's.", "Measured on SnTe (Fm-3m): thermal conductivity 9.1 W/(m K) (300 K).", "Measured on SnTe (Fm-3m): thermal conductivity 2.02 W/(m K) (polycrystal, 295 K, less the electrons' part, laser flash)."], "ground_state": {"method": "r²SCAN+rVV10", "program": "dft", "energy_above_hull_meV_per_atom": 0, "magnetic_order": "none"}, "notes_on_the_results": {"notes": ["These force constants put the top of the spectrum at 143 cm⁻¹, where frozen waves give 133, so the fit is doubtful.", "The force constants were fitted to the forces in 104 randomly displaced supercells, without the long-range forces of Born charges, which couldn't be calculated.", "The conductivity would be 59% higher without four-phonon scattering, and 9% lower in the relaxation-time approximation. The rise without four-phonon scattering is more than those collisions' share suggests, partly since it rests on modes with little other scattering, which are sampled coarsely.", "Our own correction for the longest sound waves, which phono3py's mesh samples poorly, gives 3% of the conductivity.", "The grains' walls are taken to scatter every phonon. The conductivity in grains includes 0.09 W/(m K) of tunnelling, which was calculated again with the walls' scattering added to the modes' widths. The values by axis within one grain include tunnelling.", "Tunnelling isn't calculated again for the mean values without four-phonon scattering and with one isotope of each element, but is held at 0.09 W/(m K).", "By the fitted force constants, the lowest optical mode at Γ is 46 cm⁻¹, moving the atoms mostly perpendicular to c, with 52% of its kinetic energy on Sn and 48% on Te; and the lowest mode of the waves that double the cell, at q = (0, 1/2, 1), is 39 cm⁻¹, moving the atoms mostly perpendicular to c, with 80% of its kinetic energy on Sn and 20% on Te. Under 40 cm⁻¹ the fit can be off by tens of cm⁻¹, and can hide a weak instability. A mode can be low because its atoms are heavy, so these shares needn't show which atom is held most loosely.", "A separate calculation of its harmonic spectrum, by frozen waves, found no imaginary mode at its own wavevectors.", "The remaining notes are on the crystal's structure and ground state.", "In r²SCAN+rVV10, a gap as narrow as this crystal's is often half the real one, or less."]}, "run_times": {"this_property": ["Drawing of randomly displaced supercells: 1 s on 4 vCPUs (AMD EPYC).", "r²SCAN+rVV10 single point, 108 runs: from 7 s (16 atoms, 25 k-points) to 22 s (30 atoms, 3×3×3 k-mesh) on 16 vCPUs (AMD EPYC), summing to 25 min.", "phono3py and FourPhonon, phonon Boltzmann transport with three-phonon scattering and randomly sampled four-phonon processes, after a fit of force constants to given forces (2 atoms, 9,747 three-phonon q-points): 6.2 min on 16 vCPUs (AMD EPYC).", "Together these used 8.4 vCPU-hours."]}}